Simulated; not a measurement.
{"formula": "Fe4Co4Ni5", "space_group": "I4/m", "property": "magnetocrystalline anisotropy and orbital moments", "method": {"name": "r²SCAN with spin–orbit coupling, in the projected form, by second variation, summed by tetrahedra, without the spins' canting", "program": "dft", "known_error": "On 20 ferromagnetic metals in our tests, given their measured structures and orders, it had the measured easy direction for 16 and the anisotropy constant within a factor of two for 10, but another order can reverse its sign. r²SCAN has no unique form for spins that can tilt. On 60 random magnets with small cells, in the DFT code but with smearing, older PAW data and coarser k-meshes, the spin–orbit part in its multicollinear form, which we trust less, differed from the projected form's by a median of 21%, and had the other sign for 6."}, "notes": ["The anisotropy field is 2K/M, the magnetic hardness is √(K/μ₀M²), and the bound on the energy product is for a coercivity as large as that field.", "The anisotropy is for 0 K, and includes the dipolar energy. We haven't tested the orbital moments against measurements.", "An element's sites are numbered as they come in the structure.", "The remaining notes are on the crystal's structure and ground state.", "r²SCAN puts the magnetic metals Cr, Fe and Co too low in energy beside many of their compounds, so one that has been made can seem unstable, most of all where that element is among its competing phases.", "r²SCAN can give a metal moments that are too large, or that the real one lacks, and can choose the wrong order."], "caution": "Some of these results are doubtful; see the notes after them.", "structure": {"cell": {"a": 8.97, "c": 3.563}, "sites": [["Fe", "8h", 0.1448, 0.2307, 0], ["Co", "8h", 0.0815, 0.6097, 0], ["Ni", "2a", 0, 0, 0], ["Ni", "8h", 0.3113, 0.4569, 0]], "relaxed_in": "r²SCAN", "starting_structure": "a calculated one from the Alexandria database"}, "values": {"anisotropy_constant_MJ_per_m3": 0.15, "anisotropy_energy_meV_per_magnetic_atom": 0.01, "easy_axis": "c", "direction_is_clear_of_the_k_point_error": true, "anisotropy_field_T": 0.2, "magnetic_hardness_parameter": 0.24, "bound_on_the_energy_product_kJ_per_m3": 265, "spin_magnetisation_T": 1.84, "orbital_moments_μB": {"spins along c": {"Fe": 0.056, "Co": 0.074, "Ni1": 0.039, "Ni2": 0.044}, "spins along a": {"Fe": 0.053, "Co": 0.074, "Ni1": 0.043, "Ni2": 0.048}}}, "ground_state": {"method": "r²SCAN", "program": "dft", "energy_above_hull_meV_per_atom": 82, "magnetic_order": "ferromagnetic"}, "notes_on_the_results": {"notes": ["Spin–orbit coupling is added to the collinear state by second variation. In r²SCAN the spin moments within atomic spheres are Fe 3.05, Co 1.91, Ni1 0.84, Ni2 0.81 μB. The magnetic atoms are taken to be those of Fe, Co, Ni1 and Ni2.", "The easy axis is c. Spins at right angles to it, along a, cost 0.0102 meV per magnetic atom more, so K = 0.149 MJ/m³, to within about 0.018 from the k-points and how they are summed.", "In meV per magnetic atom, the energy along a less that along c is made of +0.0058 from spin–orbit coupling in second variation with smearing, +0.0025 from removing the smearing and +0.0019 from the dipolar fields between the atoms (without a sample's shape). Half the change in each element's spin–orbit energy is Fe +0.0185, Co −0.0023, Ni −0.0104. That splits what two elements cause together equally between them, and would add up to the first part if second order were exact.", "Orbital moments are means over a site's atoms, projected on orthogonalised (Löwdin) atomic orbitals, in second variation, and positive where parallel to the atom's spin.", "The elements' parts nearly cancel, so second variation may be far off a self-consistent result.", "The dipolar part is summed over the spin density of the run without spin–orbit coupling. It leaves out each atom's field on itself, taking an atom to be all the points that lie nearest to it. With touching spheres as the atoms, it would be +0.0020 meV per magnetic atom, in place of +0.0019.", "In its projected form, r²SCAN sees the spin density only along the direction that is being tested, so a tilt of the spins away from that direction has no exchange field. Symmetry lets the spins cant when they lie along some of these directions. The projected form leaves out the energy of that canting, which can exceed the whole anisotropy, and reverse its sign.", "The finest k-mesh has 3,000 points. The directions' energies are summed on it by tetrahedra, which have no smearing but converge more slowly with the k-mesh. The density, the spin and orbital moments and the elements' shares have a Gaussian smearing of 0.1 eV. The PAW data and the cutoff, of 561 eV, are the defaults of the DFT code."]}, "run_times": {"this_property": ["r²SCAN single point (13 atoms, 375 k-points, spin-polarised): 21 s on 8 vCPUs (Intel Xeon).", "NumPy and SciPy, dipolar sum over the spin density: 4 s on 8 vCPUs (Intel Xeon).", "r²SCAN single point with force-theorem magnetic anisotropy, continued from the converged state (13 atoms, 375 k-points, 3,000-point k-mesh for the non-self-consistent bands, spin-polarised): 4.2 min on 8 vCPUs (Intel Xeon).", "Together these used 37 vCPU-minutes."]}}